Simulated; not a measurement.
{"formula": "MgSc2O4", "space_group": "Fd-3m", "property": "Bader charges", "method": {"name": "r²SCAN, with Bader's analysis of the density", "program": "our DFT code", "known_error": "In our tests on over 100 crystals, our DFT code's and VASP's mean charges of an element differed by 0.01 e in the median, and by about 0.3 e at most, in perchlorates, where our DFT code's match a calculation with all the electrons."}, "notes": ["A Bader charge is not an oxidation state: in a salt it's usually smaller, and in an alloy it also counts how the atoms share the space.", "Our own script averages the atoms' charges, and gives any maximum of the density on a bond between two like atoms of a non-metal or metalloid to those atoms.", "The remaining notes are on the crystal's structure and ground state.", "The gap in r²SCAN is typically 20 to 30% too narrow, by our tests."], "structure": {"origin_choice": 2, "cell": {"a": 8.746}, "sites": [["Mg", "8a", 0.125, 0.125, 0.125], ["Sc", "16d", 0.5, 0.5, 0.5], ["O", "32e", 0.2588, 0.2588, 0.2588]], "relaxed_in": "r²SCAN", "starting_structure": "a calculated one from the Alexandria database"}, "values": {"mean_charges_e": {"Mg": 1.76, "Sc": 2.07, "O": -1.47}, "mean_basin_volumes_Å3": {"Mg": 5.6, "Sc": 8.2, "O": 15.4}}, "ground_state": {"method": "r²SCAN", "program": "our DFT code", "energy_above_hull_meV_per_atom": 45, "magnetic_order": "none"}, "run_times": {"this_property": ["Our DFT code, r²SCAN single point with Bader charges (14 atoms, 6×6×6 k-mesh): 4 s on 4 vCPUs (AMD EPYC)."]}}